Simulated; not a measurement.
{"formula": "Al2CS", "space_group": "I-42d", "property": "point defect", "of": {"defect": "C vacancy"}, "method": {"name": "r²SCAN supercell at one k-point, searched from several starting structures in PBEsol, corrected for its size, and set against HSE06's band edges", "program": "VASP 6.6.1, with our DFT code for the band edges and the permittivity, and pydefect 0.10.1 for the correction", "known_error": "Seven anion vacancies' levels were 0.6 eV from measured ones on average; formation energies were 0.5 eV off for Schottky and Frenkel pairs, nearly all in halides, and a like calculation of neutral oxygen vacancies was 0.8 eV off."}, "notes": ["Charges from +4 to −2 were calculated, in a supercell of 64 atoms whose images lie 10.0 Å apart. There, at one mean-value k-point, away from Γ, VASP relaxed 18 defect structures with PBEsol, and then, with r²SCAN, the best at each charge that the defect held. A relaxation stops, often at its first step in the second functional, once it is predicted to gain under 4 meV more in the first or 8 meV in the second, and that gain is counted. One that runs out of steps may have up to 50 meV left. The size correction (after Kumagai and Oba) uses a static permittivity of 8.9 to 10.4 by axis.", "Aligned by the mean electrostatic potential, HSE06's valence-band top lies 0.47 eV below r²SCAN's, and its conduction-band bottom 0.01 eV below r²SCAN's, whose gap is 2.07 eV with the supercell's settings. Unless it is said below, a deep level stays put while those edges move, so its depth changes by that edge's shift.", "The remaining notes are on the crystal's structure and ground state.", "The gap in r²SCAN is typically 20 to 30% too narrow, by our tests."], "caution": "Some of these results are doubtful; see the notes after them.", "values": {"host_band_gap_eV": 2.52, "stable_charges": [2, 1, 0], "further_charges_may_be_stable": true, "transition_levels": [{"charges": "+2/+1", "above_valence_band_eV": 1.64, "below_conduction_band_eV": 0.89}, {"charges": "+1/0", "above_valence_band_eV": 2.0, "below_conduction_band_eV": 0.52}], "formation_energy_with_fermi_level_at_valence_band_top_eV": {"+3": -0.59, "+2": -0.79, "+1": 0.84, "0": 2.85, "-1": 5.91}, "formation_energy_with_fermi_level_in_mid_gap_eV": 1.73, "growth_for_these_energies": {"favours_the_defect": "most", "chemical_potentials_from_elements_at_0_K_eV": {"C": -0.64}, "in_equilibrium_with": ["elemental Al", "solid Al₄CS₄ from our own calculations"]}, "opposite_growth": {"chemical_potentials_from_elements_at_0_K_eV": {"C": 0.0}, "in_equilibrium_with": ["elemental C"], "adds_to_formation_energy_eV": 0.64}, "unpaired_electrons": {"+2": 0, "+1": 1, "0": 0}, "capture_of_a_carrier": {"charge_before": 1, "captures": "hole", "zero_phonon_line_eV": 1.64, "relaxation_energy_eV": 0.61, "mean_phonon_energy_meV": 41, "huang_rhys_factor": 15.0, "classical_barrier_to_nonradiative_capture_eV": 0.43, "emission_peak_if_radiative_eV": 1.03, "emission_width_at_300_K_eV": 0.46}}, "structure": {"cell": {"a": 5.015, "c": 9.68}, "sites": [["Al", "8d", 0.1762, 0.25, 0.125], ["C", "4a", 0, 0, 0], ["S", "4b", 0, 0, 0.5]], "relaxed_in": "r²SCAN", "starting_structure": "a calculated one from the Open Quantum Materials Database"}, "ground_state": {"method": "r²SCAN", "program": "our DFT code", "energy_above_hull_meV_per_atom": 0, "magnetic_order": "none"}, "notes_on_the_results": {"notes": ["At a charge of +2, its 4 nearest Al (at first 1.95 Å away) move about 0.2 Å outwards. At a charge of +1, with one unpaired electron and 69% of the atoms' spin on four Al and four C, its 4 nearest Al (at first 1.95 Å away) move about 0.1 Å outwards. At a charge of 0, its 4 nearest Al (at first 1.95 Å away) move about 0.05 Å outwards.", "At a charge of +1 the defect can capture a hole from the valence-band top, which frees 1.64 eV. The atoms then move, by 2.5 amu^½ Å in mass-weighted distance, and give 0.61 eV to phonons, so the emission peaks at 1.03 eV. Of that relaxation, 0.10 eV is the correction for the cell's size, mostly for the ions' polarisation beyond it. The motion and its forces are only those within the cell. By the forces that set off that motion, the phonons' mean energy is 41 meV, and so the Huang–Rhys factor is 15. That makes the band 0.37 eV wide at half its height in the cold, and 0.46 eV at 300 K. The two states' parabolas cross 0.43 eV up, which is the classical barrier to capture without light. Any error in HSE06's gap passes into these energies. Stiff modes rule the phonons' mean energy, so the Huang–Rhys factor is a lower bound. In our tests in GaN, this method's emission peaks were 0.15 to 0.9 eV too low.", "With the Fermi level at the valence-band top, S on C's site and a distant vacancy of S together cost 2.7 eV less, so there this vacancy may turn into such a pair.", "With the Fermi level at the valence-band top, the formation energy is 9.28 eV at a charge of −2. By these runs that charge is never stable, and in a larger cell the defect may not keep it.", "With the Fermi level less than 0.40 eV above the valence-band top its energy is below zero, so it would form until it had pushed the Fermi level back.", "At a charge of −1, where it isn't stable, the last carriers may be the band's own, which only so small a cell holds near the defect. HSE06 often makes so wide a gap too narrow, by a few tenths of an eV or, in the widest, by over 2 eV, so levels may lie further from one edge or both than is given, and one just inside the true gap may be missed. The edges' error also passes into the formation energies of charged states, and of those with a shallow or localised carrier."]}, "run_times": {"this_property": ["Our DFT code, r²SCAN single point (8 atoms, 75 k-points): 3 s on 4 vCPUs (AMD EPYC 9R45).", "Our DFT code, HSE06 single point with band energies (8 atoms, 75 k-points, bands at 2 k-points): 16 s on 16 vCPUs (Intel Xeon).", "Our DFT code, r²SCAN single point with band energies (8 atoms, 147 k-points, bands at 4 k-points): 3 s on 4 vCPUs (AMD EPYC 9R45).", "Our DFT code, r²SCAN DFPT Γ-point phonons, permittivity and Born charges with their ground state (8 atoms, 128 k-points, further k-points of its own for the field's response): 12 s on 16 vCPUs (Intel Xeon).", "pydefect, finite-size charge corrections, 23 runs: 2 to 3 s each on 4 vCPUs, summing to 49 s.", "Its runs, timed or not, include those on the perfect crystal, and any on an element, but not those behind its hull of competing phases."]}}